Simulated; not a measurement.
{"formula": "HfVF6", "space_group": "Fm-3m", "property": "band gap and magnetic moments under pressure", "method": {"name": "r²SCAN+U (U = 1 eV on V), from cells of slightly less and more volume with the shape and atoms relaxed, at 0 K", "program": "dft", "known_error": "In our tests of r²SCAN on nine mostly stiff crystals without moments, the gap's dE/d ln V was on average 1.0 eV from the measured one and its dE/dP 7 meV per GPa, though a soft crystal's error per GPa can be many times that, and those tests say nothing of a magnet's slopes."}, "notes": ["The slopes leave out spin–orbit coupling, which can change them.", "The remaining notes are on the crystal's structure and ground state.", "In our tests on five chlorides and bromides, the gap in r²SCAN with a U was up to 1.5 eV too narrow. We have tested no fluoride, whose gap may be several eV too narrow.", "r²SCAN+U can choose the wrong magnetic order, or give one to a crystal that really has none."], "values": {"gap_slope_with_pressure_meV_per_GPa": -66.0, "gap_slope_with_log_volume_eV": 5.49, "least_direct_gap_slope_with_log_volume_eV": 4.82, "log_moment_slope_with_log_volume": 0.07, "hydrostatic_bulk_modulus_GPa": 83.2}, "structure": {"cell": {"a": 8.143}, "sites": [["Hf", "4a", 0, 0, 0], ["V", "4b", 0.5, 0.5, 0.5], ["F", "24e", 0.2456, 0, 0]], "relaxed_in": "r²SCAN+U (U = 1 eV on V)", "starting_structure": "a measured one from the Crystallography Open Database"}, "ground_state": {"method": "r²SCAN+U", "program": "dft", "energy_above_hull_meV_per_atom": 0, "band_gap_eV": 3.07, "band_gap_with_spin_orbit_eV": 3.07, "magnetic_order": "antiferromagnetic"}, "notes_on_the_results": {"notes": ["With 2% less and more volume (steps of 0.02 in ln V), and the shape and atoms relaxed, in the same magnetic order, the pressure changes by +1.75 and −1.58 GPa, which is a bulk modulus of 83.2 GPa.", "The r²SCAN+U gap changes by −110 meV when squeezed and by +110 meV when stretched, so dE/d ln V is 5.49 eV and dE/dP is −66.0 meV per GPa.", "The least direct gap changes by −97 meV when squeezed and by +96 meV when stretched, so its dE/d ln V is 4.82 eV and its dE/dP is −58.0 meV per GPa.", "The integral of the spin density's size, which is 0.38 μB per atom, changes by −0.14% when squeezed and by +0.13% when stretched, so d ln m/d ln V is 0.07."]}, "run_times": {"this_property": ["r²SCAN+U relaxation in a fixed cell, 5 runs (16 atoms, 150 k-points, spin-polarised): from 11 s (2 steps) to 37 s (3 steps) on 16 vCPUs (AMD EPYC), summing to 86 s.", "r²SCAN+U single point with band energies, 3 runs (16 atoms, 150 k-points, bands at 16 k-points, spin-polarised): 10 to 12 s each on 16 vCPUs (AMD EPYC), summing to 32 s.", "Together these used 31 vCPU-minutes."]}}